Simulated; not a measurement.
{"formula": "La3Mg4Ge4", "space_group": "Immm", "property": "magnetic moments under pressure", "method": {"name": "r²SCAN, from cells of slightly less and more volume with the shape and atoms relaxed, at 0 K", "program": "dft", "known_error": "In our tests of r²SCAN on three strongly magnetic metals, the net moment's fall with pressure was within 12% of the measured one in two of them, but three times too small in YFe₂, and in 29 crystals whose d ln m/d ln V was 1 or more, another meta-GGA found no magnetic order in half, and typically differed by a factor of two in the rest."}, "caution": "The crystal's structure or ground state is in some doubt; see the notes after the results.", "structure": {"cell": {"a": 4.301, "b": 8.298, "c": 14.761}, "sites": [["La", "2a", 0, 0, 0], ["La", "4j", 0.5, 0, 0.3955], ["Mg", "8l", 0, 0.3125, 0.324], ["Ge", "4h", 0, 0.2254, 0.5], ["Ge", "4i", 0, 0, 0.2318]], "relaxed_in": "r²SCAN", "starting_structure": "a calculated one from the Alexandria database"}, "values": {"log_moment_slope_with_log_volume": 0.81, "hydrostatic_bulk_modulus_GPa": 60.5}, "ground_state": {"method": "r²SCAN", "program": "dft", "energy_above_hull_meV_per_atom": 34, "magnetic_order": "ferromagnetic", "kind_of_order_is_decided_in_this_method": false}, "notes_on_the_results": {"notes": ["With 2% less and more volume (steps of 0.02 in ln V), and the shape and atoms relaxed, in the same magnetic order, the pressure changes by +1.26 and −1.16 GPa, which is a bulk modulus of 60.5 GPa. Each 1% of volume changes a by 0.26%, b by 0.42% and c by 0.32%.", "The integral of the spin density's size, which is 0.08 μB per atom, changes by −1.62% when squeezed and by +1.61% when stretched, so d ln m/d ln V is 0.81. The net moment changes by −0.009 and +0.009 μB per formula unit.", "The remaining notes are on the crystal's structure and ground state.", "The magnetic order is undecided, since a rougher run with opposed spins, which are slight within the atomic spheres, ended near or below parallel spins and wasn't followed up. DFT often gives a metal weak moments that the real one lacks, so this one's may not be real."]}, "run_times": {"this_property": ["r²SCAN relaxation in a fixed cell, 6 runs (11 atoms, 384 k-points, spin-polarised): from 25 s (1 step) to 83 s (5 steps) on 16 vCPUs, summing to 5.5 min."]}}